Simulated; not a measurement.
{"formula": "Sr2Ir3AuGa4", "space_group": "P-4m2", "property": "orbital make-up of the electronic states", "method": {"name": "r²SCAN, with Löwdin's projections of the states", "program": "our DFT code", "known_error": "In our tests on 61 crystals, our DFT code and VASP agreed within 0.05 eV on a centre and 1 point on a share nine times in ten, but another choice of orbitals often changes a share by 10 to 60% of itself, and typically moves a centre by 0.1 eV, or by 0.3 for an early metal's d and 0.7 for a metal's p."}, "notes": ["Our DFT code projects the states on free atoms' orbitals, made orthogonal by Löwdin's method, and our own script averages over energy, so counts and shares are approximate.", "A shell's centre is the mean energy of the middle 80% of its filled states, over all its element's atoms, and its marks are the means around their 10% and 90% points. Its count includes its share of the bonds, so a formally empty shell has one too.", "Energies are from the Fermi level, and states are counted down to −12 eV, or −17 for Ga 4s and Ga 4p. A shell may have gaps between its marks, so its centre is a mean and needn't be a level. Weight in a distant band can pull a mark far out, and the centre too.", "Densities of states are of both spins, and are converged to about 5%, except beside narrow peaks and in dips. Those at the Fermi level are averaged over about 0.1 eV, so beside a steep edge they take in its tail.", "The rest of the states lies in shells that aren't named, such as most elements' outer s, or in no orbital, as between the atoms. Most metals' empty p shells aren't projected on, so their neighbours' counts and shares take in part of that weight.", "The empty d shell of Sr is projected on for the shares, and not for the counts.", "The d shell of Sr is wide enough to take in part of the neighbours' states, so its weight at the Fermi level can be too high.", "These states are calculated without spin–orbit coupling, which would split Au 5d and Ir 5d."], "values": {"filled_shells": {"Ir 5d": {"electrons_per_atom": 8.3, "centre_eV": -2.49, "lower_mark_eV": -4.4, "upper_mark_eV": -1.3}, "Au 5d": {"electrons_per_atom": 9.6, "centre_eV": -5.5, "lower_mark_eV": -6.7, "upper_mark_eV": -3.7}, "Ga 4s": {"electrons_per_atom": 1.3, "centre_eV": -6.92, "lower_mark_eV": -9.0, "upper_mark_eV": -2.4}, "Ga 4p": {"electrons_per_atom": 2.2, "centre_eV": -3.42, "lower_mark_eV": -6.7, "upper_mark_eV": -0.7}}, "states_at_the_fermi_level_per_eV_per_atom": 0.44, "mean_states_per_eV_per_atom_in_ranges_from_the_fermi_level": {"−1.5 to 0 eV": 0.41, "−0.3 to 0 eV": 0.38, "0 to 0.3 eV": 0.5, "0 to 1.5 eV": 0.49}, "shares_at_the_fermi_level_percent": {"Ir 5d": 34, "Ga 4p": 33, "Sr 4d": 14, "Ga 4s": 6, "Au 5d": 3, "the rest": 10}, "states_at_the_fermi_level_per_eV_per_atom_of_its_element": {"Sr 4d": 0.31, "Ir 5d": 0.5, "Au 5d": 0.14, "Ga 4s": 0.063, "Ga 4p": 0.36}}, "structure": {"cell": {"a": 4.312, "c": 10.447}, "sites": [["Sr", "2g", 0, 0.5, 0.2525], ["Ir", "1a", 0, 0, 0], ["Ir", "2g", 0, 0.5, 0.6267], ["Au", "1b", 0.5, 0.5, 0], ["Ga", "1c", 0.5, 0.5, 0.5], ["Ga", "1d", 0, 0, 0.5], ["Ga", "2g", 0, 0.5, 0.8664]], "relaxed_in": "r²SCAN", "starting_structure": "a calculated one from the Alexandria database"}, "ground_state": {"method": "r²SCAN", "program": "our DFT code", "energy_above_hull_meV_per_atom": 70, "magnetic_order": "none"}, "notes_on_the_results": {"notes": ["Within 1.5 eV of the Fermi level the density of states, per eV and atom and averaged over about 0.1 eV, is highest (0.65) at −1.45 eV. Within 1.5 eV of the Fermi level it is lowest (0.26) at −0.80 eV."]}, "run_times": {"this_property": ["Our DFT code, r²SCAN single point with density of states, 2 runs (10 atoms, 256 k-points, 1,575-point k-mesh for the density of states): 35 to 46 s each on 16 vCPUs (AMD EPYC).", "Of these, the runs added for the analysis of the shells (methods run: r²SCAN) used 12 vCPU-minutes.", "Of these, the runs added for the analysis of the Fermi level (methods run: r²SCAN) used 9.3 vCPU-minutes.", "A calculation may also rest on runs that weren't added for it."]}}